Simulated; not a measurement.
{"formula": "Sr3AgAu3", "space_group": "C2/m", "property": "Mössbauer parameters", "of": {"nucleus": "197Au"}, "method": {"name": "r²SCAN", "program": "dft", "known_error": "Those of linear gold(I) were 11 to 38% too small, and those of square-planar gold(III) up to 1.9 mm/s off, most of all where the measured one is near zero."}, "notes": ["Spin–orbit coupling is left out, which can move the gradients at and beside Au. In our tests it moved some heavy elements' by next to nothing, and Bi's in Bi₂Se₃ by over half.", "Where the asymmetry is near 1, the signs and Vzz's axis say little.", "The line was fitted to shifts from −1.47 to +2.45 mm/s, so one outside that range may be further off."], "structure": {"cell": {"a": 11.575, "b": 4.51, "c": 15.784, "beta": 109.2}, "sites": [["Sr", "4i", 0.0366, 0, 0.39], ["Sr", "4i", 0.1039, 0, 0.9223], ["Sr", "4i", 0.2437, 0, 0.233], ["Ag", "4i", 0.2643, 0, 0.6091], ["Au", "4i", 0.3721, 0, 0.4553], ["Au", "4i", 0.3875, 0, 0.9219], ["Au", "4i", 0.4712, 0, 0.7682]], "relaxed_in": "r²SCAN", "starting_structure": "a calculated one from the Alexandria database"}, "values": {"sites": {"Au1": {"isomer_shift_mm_per_s": null, "quadrupole_splitting_mm_per_s": 1.94, "Vzz_1e21_V_per_m2": 16.4, "asymmetry": 0.85, "Vzz_axis": "at 84° to its shortest bond (to Ag)"}, "Au2": {"isomer_shift_mm_per_s": null, "quadrupole_splitting_mm_per_s": 1.12, "Vzz_1e21_V_per_m2": 10.1, "asymmetry": 0.53, "Vzz_axis": "along b"}, "Au3": {"isomer_shift_mm_per_s": null, "quadrupole_splitting_mm_per_s": 1.67, "Vzz_1e21_V_per_m2": 13.7, "asymmetry": 0.99}}}, "ground_state": {"method": "r²SCAN", "program": "dft", "energy_above_hull_meV_per_atom": 18, "magnetic_order": "none"}, "notes_on_the_results": {"notes": ["The parameters are for atoms at rest. Velocities are for the γ ray of 77.3 keV. The splitting has the sign of eQVzz, for the ground level's tabulated quadrupole moment Q of +547 mb (Stone, IAEA, INDC(NDS)-0833, 2021). A site's number counts its element's sites in the structure's order.", "At Au1 the isomer shift comes out as +5.43 mm/s.", "At Au2 the isomer shift comes out as +6.40 mm/s.", "At Au3 the isomer shift comes out as +6.25 mm/s.", "At Au3 the asymmetry is so near 1 that the quadrupole splitting and Vzz have no sign.", "By Löwdin's projections in the DFT code, Au1's d orbitals hold 9.74 electrons, and dxy + dx²−y² − (dxz + dyz)/2 − dz² is 0.00, with z along the axis of Vzz; Au2's d orbitals hold 9.72 electrons, and dxy + dx²−y² − (dxz + dyz)/2 − dz² is 0.00, with z along the axis of Vzz; Au3's d orbitals hold 9.72 electrons, and dxy + dx²−y² − (dxz + dyz)/2 − dz² is 0.00, with z along the axis of Vzz. These counts move charge from anions to cations, so they compare only between sites with like neighbours, and to about 0.03 electron. A positive imbalance makes Vzz more positive, but uneven p orbitals, which aren't counted, often outweigh it.", "The isomer shift is against a source in Pt, from the density at the nucleus by a straight line that is fitted to the measured shifts of 12 sites. It misses those by nearly a fifth of their range, so the shift isn't given as a value."]}, "run_times": {"this_property": ["r²SCAN single point with electric field gradients (14 atoms, 540 k-points): 91 s on 16 vCPUs (Intel Xeon).", "r²SCAN single point with electric field gradients on a coarser k-mesh as a check (14 atoms, 288 k-points): 92 s on 4 vCPUs (Intel Xeon).", "r²SCAN single point (14 atoms, 288 k-points): 31 s on 16 vCPUs (AMD EPYC).", "Together these used 39 vCPU-minutes."]}}